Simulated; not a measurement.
{"material": "P6₃/mmc V₂AlC(0001) on Pnma NiSi(111)", "family": "joints between two conductors", "design": {"substrate": "NiSi", "film": "V2AlC", "fit": 1}, "method": "One abrupt interface between two stoichiometric slabs in vacuum, at 0 K, with the film strained to the substrate. Indices are on the axes of each space group's standard setting. Each crystal was relaxed beforehand in r²SCAN+rVV10 in VASP. The learned potential PET-MAD ranked its faces and endings, and with D3 chose the arrangement, and but for magnetic metals and some other magnets set the film's thinning and inner displacements and each slab's far face, which DFT holds as they are. r²SCAN+rVV10 in our DFT code (PAW, 480 eV, dipole correction) relaxed up to 6 Å on each side of the interface, and the same atoms of each slab alone, for up to three pairs of endings. The values are those of the pair with the highest work of separation less the cost of its two cuts, which is the potential's less what the bare slabs gain in DFT.", "check_against_measurements": {"summary": "The works were compared with published values for 30 pairs. The 6 pairs of solid elements, whose values rest on estimated surface energies, were 0.27 J/m² off (root mean square), but the 24 of a metal on a carbide, nitride or boride, mostly measured as liquid drops and then raised by 28% (the median by which the solid metals' calculated surface energies exceed their liquids' measured surface tensions), were 1.3 J/m² too high on average, and their differences hardly beat predicting none (1.15 against 1.26 J/m²). The work functions of 41 faces, nearly all of elements, were 0.31 eV off, and 0.11 eV too low on average. Works between other compounds, and the distance, are unchecked. About a fifth of the library was added after this comparison: most of its magnets, ordered alloys and semimetals, every crystal of over 24 atoms, and those with Pr, Nd or a noble gas.", "properties": {"work of separation": {"bar": "missed, with an error in a change of 1.18 J/m², against a bar of 0.45 and 1.44 for predicting no change", "least_change_taken_as_resolved": "1.45 J/m²"}, "contact potential": {"bar": "missed, with an error in a change of 0.41 eV, against a bar of 0.30 and 0.82 for predicting no change", "least_change_taken_as_resolved": "0.45 eV"}}}, "warnings": ["Nothing tests how far the two crystals would react in time, or whether this interface could be grown. Other faces, endings or oxygen contents can give very different values."], "substrate": {"formula": "NiSi", "space_group": "Pnma", "lattice_lengths_A": [5.109, 3.329, 5.567], "face": "(111)", "cells_in_the_ending": 1, "outer_planes_before_relaxing": "NiSi, NiSi₂ at 0.4 Å, Si at 0.8 Å, Ni₂ at 1.6 Å", "on_the_relaxed_bare_face": "each element's outermost atom lies at a depth of 0.0 Å for Si and 0.2 Å for Ni", "bare_work_function_eV": 4.82}, "film": {"formula": "V2AlC", "space_group": "P6_3/mmc", "lattice_lengths_A": [2.88, 2.88, 13.097], "face": "(0001)", "cells_in_the_ending": 1, "outer_planes_before_relaxing": "V, C at 1.1 Å, V at 2.3 Å", "on_the_relaxed_bare_face": "each element's outermost atom lies at a depth of 0.0 Å for V, 1.1 Å for C and 4.4 Å for Al", "note": "The lattice lengths are the unstrained crystal's, and the bare levels the strained film's.", "bare_work_function_eV": 4.99}, "fit": "11 cells of V₂AlC(0001) on 2 of NiSi(111), with [5-4-10] along [10-1], in 75.9 Å² and 168 atoms; the film is strained by −0.7% and −3.2% in the plane and +1.1% along its normal", "values": {"work_of_separation_J_per_m2": 5.06, "shortest_distance_across_A": 2.37, "contact_potential_eV": 0.16}, "standard_errors": {"work_of_separation_J_per_m2": 0.13, "contact_potential_eV": 0.02, "shortest_distance_across_A": 0.06}, "definitions": {"work_of_separation_J_per_m2": "The energy to part the interface into two relaxed slabs, with the film still strained.", "shortest_distance_across_A": "The shortest distance between an atom of the substrate and one of the film.", "contact_potential_eV": "The film's work function less the substrate's, on the bare faces that join.", "standard_errors": "Rough allowances for tied endings, a field in a slab, charge in r²SCAN's bands or a semimetal's gap on the k-mesh. They aren't statistical, and leave out the method's own error."}, "search": ["the learned potential PET-MAD, with D3's dispersion, relaxed 96 placings of 6 pairs of endings, and has a work of separation of 5.54 J/m² for this one", "NiSi ends, before relaxing and in one cell of its face, in NiSi, NiSi₂ at 0.4 Å, Si at 0.8 Å, Ni₂ at 1.6 Å", "V₂AlC ends, before relaxing and in one cell of its face, in V, C at 1.1 Å, V at 2.3 Å"], "other_endings": ["in the same DFT with NiSi ending in Ni, NiSi at 0.8 Å, NiSi₂ at 1.2 Å, Si at 1.5 Å (the cut goes through a plane of Ni₂, and leaves it partly filled, with Ni), which ranks 0.15 J/m² behind: contact potential +0.21 eV and work of separation 4.81 J/m², with a bare work function of 4.78 eV for NiSi and V–Ni nearest across (its joined cell's furthest atom, of Ni, moved 1.01 Å)", "in the same DFT with NiSi ending in Ni₂, NiSi at 1.1 Å, NiSi₂ at 1.4 Å, Si at 1.8 Å, which ranks 0.58 J/m² behind: contact potential +0.48 eV and work of separation 4.49 J/m², with a bare work function of 4.51 eV for NiSi and V–Ni nearest across (its joined cell's furthest atom, of Ni, moved 0.76 Å)", "another pair of endings ties with the first, in this ranking or in the potential's alone, so its values could have come first"], "bonding": "shortest distance across 2.37 Å (V–Si, the film's atom first); contacts within 1.17 times their covalent radii and 0.7 Å of both atoms' shortest: V–Si 31.6 per nm² at 2.37–2.92 Å, V–Ni 15.8 per nm² at 2.42–3.18 Å", "structure": {"cell_A": [[4.281, 6.226, 0.0], [-7.915, 6.226, 0.0], [0.0, 0.0, 38.4]], "symbols": "Ni Ni Si Ni Si Si Ni Si Ni Ni Si Ni Si Si Ni Si Ni Ni Si Ni Si Si Ni Si Ni Ni Si Ni Si Si Ni Si Ni Ni Si Ni Si Si Ni Si Ni Ni Si Ni Si Si Ni Si Ni Ni Si Ni Si Si Ni Si Ni Ni Si Ni Si Si Ni Si Ni Ni Si Ni Si Si Ni Si Ni Ni Si Ni Si Si Ni Si Al V C V Al V C V Al V C V Al V C V Al V C V Al V C V Al V C V Al V C V Al V C V Al V C V Al V C V Al V C V Al V C V Al V C V Al V C V Al V C V Al V C V Al V C V Al V C V Al V C V Al V C V Al V C V", "substrate_atoms": 80, "positions_from_the_learned_potential_A": [[1.6, 3.51, 7.07], [-5.25, 7.32, 7.47], [-3.09, 7.7, 7.83], [-7.49, 6.11, 8.2], [-4.68, 10.64, 8.18], [0.76, 5.25, 8.13], [-0.7, 3.6, 8.49], [1.03, 2.07, 8.62], [-4.6, 8.67, 9.42], [-3.7, 6.18, 9.55], [-7.58, 6.51, 10.39], [0.26, 5.0, 10.53], [-2.95, 9.47, 10.72], [2.5, 4.22, 10.72], [1.09, 2.46, 10.9], [-5.11, 7.14, 11.09], [-2.89, 7.47, 11.84], [-3.72, 11.21, 12.11], [0.33, 5.29, 12.82], [2.04, 3.76, 13.03], [0.64, 2.0, 13.17], [-3.62, 9.23, 13.23], [-5.03, 7.46, 13.37], [2.76, 5.92, 13.6], [-7.19, 6.23, 14.28], [-0.12, 3.75, 14.54], [2.14, 4.02, 15.29], [-4.07, 8.72, 15.54], [-5.49, 6.96, 15.62], [0.0, 1.76, 15.7], [2.88, 6.21, 15.9], [-3.36, 10.89, 15.98], [0.7, 5.12, 16.61], [-6.17, 8.67, 17.0], [-4.15, 8.74, 18.1], [-2.19, 7.46, 17.94], [2.29, 5.96, 18.19], [-6.34, 6.77, 18.15], [-1.3, 4.96, 18.24], [0.8, 3.86, 18.41], [-0.22, 9.73, 7.07], [0.85, 7.32, 7.47], [-1.27, 1.47, 7.83], [-1.4, 6.11, 8.2], [-2.86, 4.41, 8.18], [-5.34, 5.25, 8.13], [-2.52, 9.82, 8.49], [-0.79, 8.29, 8.62], [-2.79, 2.45, 9.42], [2.39, 6.18, 9.55], [-1.48, 6.51, 10.39], [-5.84, 5.0, 10.53], [-1.14, 3.25, 10.72], [-3.59, 4.22, 10.72], [-0.72, 8.69, 10.9], [0.99, 7.14, 11.09], [-1.07, 1.25, 11.84], [-1.91, 4.99, 12.11], [-5.76, 5.29, 12.82], [-4.05, 3.76, 13.03], [-1.18, 8.22, 13.17], [-1.81, 3.0, 13.23], [1.07, 7.46, 13.37], [-3.33, 5.93, 13.59], [-1.06, 6.24, 14.32], [-1.91, 9.97, 14.57], [-3.94, 4.07, 15.32], [-2.2, 2.56, 15.69], [0.62, 7.11, 15.62], [-1.86, 7.96, 15.67], [-3.25, 6.22, 15.87], [-1.52, 4.71, 16.04], [-5.37, 5.05, 16.86], [-0.23, 8.82, 17.01], [-2.36, 2.96, 18.05], [-0.56, 1.51, 17.98], [-3.56, 5.61, 18.17], [0.05, 6.9, 18.17], [-3.52, 11.31, 18.15], [-1.91, 9.74, 18.28], [-1.32, 4.45, 31.33], [-2.94, 4.25, 29.12], [-2.0, 2.93, 27.98], [-1.33, 4.44, 26.82], [-2.95, 4.23, 24.66], [-1.35, 4.45, 22.54], [-2.02, 2.93, 21.4], [-2.91, 4.25, 20.23], [-1.59, 7.28, 31.33], [-3.21, 7.08, 29.12], [-2.27, 5.76, 27.98], [-1.61, 7.27, 26.82], [-3.22, 7.06, 24.66], [-1.63, 7.28, 22.52], [-2.29, 5.77, 21.37], [-3.24, 7.09, 20.22], [0.68, 8.98, 31.33], [-0.93, 8.78, 29.12], [0.0, 7.46, 27.98], [0.67, 8.96, 26.82], [-0.94, 8.76, 24.66], [0.66, 8.97, 22.48], [0.02, 7.44, 21.41], [-0.89, 8.7, 20.2], [-4.14, 8.41, 31.33], [-5.76, 8.21, 29.12], [-4.82, 6.89, 27.98], [-4.15, 8.4, 26.82], [-5.77, 8.19, 24.66], [-4.16, 8.38, 22.48], [-4.84, 6.9, 21.26], [-5.78, 8.27, 20.08], [-1.87, 10.11, 31.33], [-3.48, 9.91, 29.12], [-2.54, 8.59, 27.98], [-1.88, 10.1, 26.82], [-3.49, 9.89, 24.66], [-1.85, 10.11, 22.46], [-2.52, 8.59, 21.33], [-3.47, 9.9, 20.27], [-3.87, 5.58, 31.33], [-5.49, 5.38, 29.12], [-4.55, 4.06, 27.98], [-3.88, 5.57, 26.82], [-5.5, 5.36, 24.66], [-3.92, 5.56, 22.46], [-4.55, 4.05, 21.28], [-5.49, 5.36, 20.06], [1.23, 3.32, 31.33], [-0.39, 3.12, 29.12], [0.55, 1.8, 27.98], [1.21, 3.3, 26.82], [-0.4, 3.1, 24.66], [1.22, 3.27, 22.5], [0.55, 1.81, 21.32], [-0.47, 3.14, 20.25], [-4.41, 11.24, 31.33], [1.89, 4.82, 29.12], [-5.09, 9.72, 27.98], [-4.42, 11.23, 26.82], [1.88, 4.8, 24.66], [-4.39, 11.23, 22.52], [-5.09, 9.71, 21.37], [1.9, 4.83, 20.34], [-6.42, 6.71, 31.33], [-0.12, 0.29, 29.12], [-2.82, 11.42, 27.98], [-6.43, 6.7, 26.82], [-0.13, 0.27, 24.66], [-6.4, 6.7, 22.44], [-2.8, 11.43, 21.32], [-0.14, 0.31, 20.24], [0.95, 6.15, 31.33], [-0.66, 5.95, 29.12], [0.28, 4.63, 27.98], [0.94, 6.13, 26.82], [-0.67, 5.93, 24.66], [0.96, 6.15, 22.54], [0.27, 4.62, 21.43], [-0.65, 5.96, 20.34], [-1.05, 1.62, 31.33], [1.61, 7.65, 29.12], [2.55, 6.33, 27.98], [-1.06, 1.6, 26.82], [1.6, 7.63, 24.66], [-1.06, 1.61, 22.5], [2.56, 6.34, 21.41], [1.64, 7.61, 20.12]], "relaxed_positions_A": [[1.6, 3.51, 7.07], [-5.25, 7.32, 7.47], [-3.09, 7.7, 7.83], [-7.49, 6.11, 8.2], [-4.68, 10.64, 8.18], [0.76, 5.25, 8.13], [-0.7, 3.6, 8.49], [1.03, 2.07, 8.62], [-4.6, 8.67, 9.42], [-3.7, 6.18, 9.55], [-7.58, 6.51, 10.39], [0.26, 5.0, 10.53], [-2.95, 9.47, 10.72], [2.5, 4.22, 10.72], [1.09, 2.46, 10.9], [-5.11, 7.14, 11.09], [-2.89, 7.47, 11.84], [-3.72, 11.21, 12.11], [0.33, 5.29, 12.82], [2.04, 3.76, 13.03], [0.64, 2.0, 13.17], [-3.62, 9.23, 13.23], [-5.03, 7.46, 13.37], [2.76, 5.93, 13.61], [-7.19, 6.23, 14.29], [-0.1, 3.76, 14.53], [2.16, 4.02, 15.3], [-4.03, 8.74, 15.54], [-5.47, 6.96, 15.64], [0.04, 1.77, 15.73], [2.9, 6.22, 15.9], [-3.33, 10.91, 16.0], [0.73, 5.11, 16.64], [-6.12, 8.68, 17.02], [-4.13, 8.79, 18.15], [-2.17, 7.48, 18.01], [2.36, 5.91, 18.25], [-6.28, 6.77, 18.19], [-1.28, 4.97, 18.26], [0.83, 3.83, 18.44], [-0.22, 9.73, 7.07], [0.85, 7.32, 7.47], [-1.27, 1.47, 7.83], [-1.4, 6.11, 8.2], [-2.86, 4.41, 8.18], [-5.34, 5.25, 8.13], [-2.52, 9.82, 8.49], [-0.79, 8.29, 8.62], [-2.79, 2.45, 9.42], [2.39, 6.18, 9.55], [-1.48, 6.51, 10.39], [-5.84, 5.0, 10.53], [-1.14, 3.25, 10.72], [-3.59, 4.22, 10.72], [-0.72, 8.69, 10.9], [0.99, 7.14, 11.09], [-1.07, 1.25, 11.84], [-1.91, 4.99, 12.11], [-5.76, 5.29, 12.82], [-4.05, 3.76, 13.03], [-1.18, 8.22, 13.17], [-1.81, 3.0, 13.23], [1.07, 7.46, 13.37], [-3.32, 5.93, 13.6], [-1.07, 6.23, 14.31], [-1.9, 9.97, 14.56], [-3.91, 4.05, 15.33], [-2.17, 2.54, 15.68], [0.63, 7.09, 15.63], [-1.83, 7.96, 15.7], [-3.24, 6.22, 15.89], [-1.5, 4.7, 16.06], [-5.33, 5.04, 16.85], [-0.18, 8.8, 17.05], [-2.32, 2.94, 18.09], [-0.53, 1.5, 18.01], [-3.55, 5.61, 18.21], [0.09, 6.87, 18.21], [-3.42, 11.31, 18.16], [-1.84, 9.75, 18.32], [-1.33, 4.43, 31.39], [-2.95, 4.24, 29.18], [-2.01, 2.91, 28.04], [-1.35, 4.42, 26.88], [-2.96, 4.22, 24.72], [-1.36, 4.42, 22.58], [-2.03, 2.91, 21.44], [-2.91, 4.25, 20.27], [-1.61, 7.26, 31.39], [-3.22, 7.07, 29.18], [-2.28, 5.74, 28.04], [-1.62, 7.25, 26.88], [-3.23, 7.05, 24.72], [-1.63, 7.26, 22.58], [-2.3, 5.76, 21.43], [-3.24, 7.09, 20.27], [0.67, 8.96, 31.39], [-0.95, 8.76, 29.18], [-0.01, 7.44, 28.04], [0.66, 8.95, 26.88], [-0.96, 8.74, 24.72], [0.65, 8.96, 22.54], [0.02, 7.44, 21.47], [-0.9, 8.69, 20.25], [-4.15, 8.4, 31.39], [-5.77, 8.2, 29.18], [-4.83, 6.88, 28.04], [-4.16, 8.38, 26.88], [-5.78, 8.18, 24.72], [-4.17, 8.37, 22.54], [-4.85, 6.89, 21.34], [-5.77, 8.25, 20.15], [-1.88, 10.09, 31.39], [-3.49, 9.9, 29.18], [-2.56, 8.57, 28.04], [-1.89, 10.08, 26.88], [-3.5, 9.88, 24.72], [-1.87, 10.08, 22.53], [-2.54, 8.58, 21.4], [-3.48, 9.91, 20.31], [-3.88, 5.57, 31.39], [-5.5, 5.37, 29.18], [-4.56, 4.05, 28.04], [-3.89, 5.55, 26.88], [-5.51, 5.35, 24.72], [-3.93, 5.55, 22.52], [-4.56, 4.04, 21.33], [-5.5, 5.37, 20.13], [1.21, 3.3, 31.39], [-0.4, 3.1, 29.18], [0.54, 1.78, 28.04], [1.2, 3.29, 26.88], [-0.41, 3.08, 24.72], [1.2, 3.26, 22.56], [0.54, 1.8, 21.35], [-0.49, 3.12, 20.28], [-4.42, 11.23, 31.39], [1.87, 4.8, 29.18], [-5.1, 9.71, 28.04], [-4.44, 11.21, 26.88], [1.86, 4.78, 24.72], [-4.4, 11.21, 22.57], [-5.09, 9.7, 21.43], [1.88, 4.81, 20.39], [-6.43, 6.7, 31.39], [-0.13, 0.27, 29.18], [-2.83, 11.4, 28.04], [-6.44, 6.68, 26.88], [-0.14, 0.25, 24.72], [-6.42, 6.69, 22.51], [-2.8, 11.42, 21.4], [-0.14, 0.28, 20.27], [0.94, 6.13, 31.39], [-0.67, 5.93, 29.18], [0.26, 4.61, 28.04], [0.93, 6.12, 26.88], [-0.68, 5.91, 24.72], [0.95, 6.13, 22.6], [0.25, 4.61, 21.46], [-0.67, 5.97, 20.37], [-1.06, 1.6, 31.39], [1.6, 7.63, 29.18], [2.54, 6.31, 28.04], [-1.07, 1.59, 26.88], [1.59, 7.61, 24.72], [-1.06, 1.6, 22.55], [2.56, 6.32, 21.47], [1.64, 7.57, 20.16]], "largest_force_eV_per_A": 0.022}, "run_times": ["structure search with the learned potential PET-MAD and D3 (168 atoms): 353 s on 16 vCPUs (Intel Xeon).", "r²SCAN+rVV10 relaxation of a slab in our DFT code, 7 runs (80 to 168 atoms): 73 to 288 s each on 16 vCPUs (AMD EPYC).", "r²SCAN+rVV10 single point of a slab in our DFT code, 7 runs (80 to 168 atoms): 64 to 531 s each on 16 vCPUs (AMD EPYC, Intel Xeon)."]}